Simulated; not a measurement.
{"formula": "Cu3PS4", "space_group": "Pmn2_1", "property": "the gap and the moments in a hybrid functional", "method": {"name": "a hybrid functional, starting from the crystal as relaxed in r²SCAN", "program": "dft", "settings": {"hybrid": "r2SCAN0"}, "run_in": "r²SCAN0", "as_run": ["The DFT code calculated the crystal as relaxed in r²SCAN, with no atom moved, in r²SCAN0, which has 25% exact exchange at every range, with the rest of exchange and correlation from r²SCAN."], "in_general": "Bands and any moments are made self-consistent in the hybrid from the ground state's magnetic order, with atoms held and without spin–orbit coupling. The less a crystal screens, the more exact exchange it needs. In our tests against 125 nonmagnetic solids' measured gaps, HSE06 was mostly nearer where PBE0 gave under 5 eV, which averaged 0.5 too wide. PBE0 was nearer above. Beyond 6.5 eV both fell short. The DFT code gives the levels and the moments, and our own scripts find the band edges among them."}, "notes": ["The DFT code calculated the crystal as relaxed in r²SCAN, with no atom moved, in r²SCAN0, which has 25% exact exchange at every range, with the rest of exchange and correlation from r²SCAN."], "values": {"band_gap_by_r²SCAN0_in_eV": 3.11}, "structure": {"cell": {"a": 7.22, "b": 6.291, "c": 6.038}, "sites": [["Cu", "2a", 0, 0.1514, 0], ["Cu", "4b", 0.2471, 0.3248, 0.4924], ["P", "2a", 0, 0.8256, 0.5027], ["S", "2a", 0, 0.1355, 0.6231], ["S", "2a", 0, 0.8213, 0.158], ["S", "4b", 0.2372, 0.668, 0.6183]], "relaxed_in": "r²SCAN", "starting_structure": "a measured one from the Crystallography Open Database"}, "notes_on_the_results": {"notes": ["Band gap (r²SCAN0): 3.11 eV, indirect, from Γ to a point near k = (0, 0, 0.4). The least direct gap is 3.25 eV, at Γ. r²SCAN's own gap is 1.39 eV, from the zone-boundary point k = (0, 0.5, 0) to a point near k = (0, 0, 0.4), and its least direct gap is 1.45 eV. Here k is in the reciprocal axes of the conventional cell."]}, "run_times": {"this_calculation": ["r²SCAN0 single point with band energies (16 atoms, 54 k-points, bands at 6 k-points): 68 s on 16 vCPUs (AMD EPYC)."]}}